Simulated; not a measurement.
{"formula": "CaMnOS", "space_group": "Pnma", "property": "magnetic ground state among collinear orders", "method": {"name": "r²SCAN", "program": "dft", "known_error": "On insulators without a U in our tests, it told rightly whether a magnet has a net moment or is an antiferromagnet in 124 of 135, missed measured ordered moments by 0.4 μB on average, and gave an order to 9 of 22 that really have none. Its competing phases and elements may have used any of our builds. Put on one zero, their energies agreed within 0.13 meV per atom in nine of ten, but about one magnetic run in fifty ended in another state."}, "notes": ["The moments are spins alone, and a site's is that within a sphere whose radius is about 0.4 of its atom's shortest bond."], "caution": "Some of these results are doubtful; see the notes after them.", "values": {"magnetic_order": "antiferromagnetic", "kind_of_order_is_decided_in_this_method": true, "net_moment_μB_per_formula_unit": 0.0, "site_moments_μB": {"Mn": [3.73, -3.73]}, "list_of_orders": [{"order": "the ground state's order (spins opposed in all of the Mn–Mn pairs at 3.34 Å, all at 3.78 Å, half at 5.72 Å and none at 5.77 Å)", "energy_meV_per_magnetic_atom": -144}, {"order": "spins opposed in half of the Mn–Mn pairs at 3.34 Å, all at 3.78 Å, half at 5.72 Å and all at 5.77 Å", "energy_meV_per_magnetic_atom": -106}, {"order": "spins opposed in all of the Mn–Mn pairs at 3.34 Å, none at 3.78 Å, all at 5.72 Å and none at 5.77 Å", "energy_meV_per_magnetic_atom": -88}, {"order": "spins opposed in all of the Mn–Mn pairs at 3.34 Å, none at 3.78 Å, none at 5.72 Å and none at 5.77 Å", "energy_meV_per_magnetic_atom": -87}, {"order": "parallel spins", "energy_meV_per_magnetic_atom": 0}]}, "structure": {"cell": {"a": 5.754, "b": 3.765, "c": 13.37}, "sites": [["Ca", "4c", 0.2503, 0.25, 0.0856], ["Mn", "4c", 0.3421, 0.25, 0.8091], ["O", "4c", 0.1879, 0.25, 0.679], ["S", "4c", 0.257, 0.25, 0.4174]], "relaxed_in": "r²SCAN", "starting_structure": "a calculated one from the Open Quantum Materials Database"}, "ground_state": {"method": "r²SCAN", "program": "dft", "energy_above_hull_meV_per_atom": 0}, "notes_on_the_results": {"notes": ["By their coarse meshes of k-points, the list's energies can be several meV off.", "Spins are opposed in all of the Mn–Mn pairs at 3.28 Å and in all at 3.77 Å. The spins form alternating (210) layers, 2.3 Å apart.", "This is the lowest state found from ten collinear starts. The list's distances and energies, per Mn, are from rougher runs with fewer k-points, on the structure relaxed from parallel spins. With the two compared states relaxed and with the full k-points, this state lies 157 meV per Mn below parallel spins. The list leaves out further states, from −63 up.", "Without a U, the gap in r²SCAN of a compound with moments on an open d shell can be several times too narrow."]}}